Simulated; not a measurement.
{"formula": "Sr4Nb3O10(PO4)", "space_group": "P1", "property": "band gap under pressure", "method": {"name": "r²SCAN, from cells of slightly less and more volume with the shape and atoms relaxed, at 0 K", "program": "dft", "known_error": "In our tests of r²SCAN on nine mostly stiff crystals without moments, the gap's dE/d ln V was on average 1.0 eV from the measured one and its dE/dP 7 meV per GPa, though a soft crystal's error per GPa can be many times that."}, "notes": ["The remaining notes are on the crystal's structure and ground state.", "The gap in r²SCAN is typically 20 to 30% too narrow, by our tests."], "caution": "Some of these results are doubtful; see the notes after them.", "values": {"gap_slope_with_pressure_meV_per_GPa": -65.4, "gap_slope_with_log_volume_eV": 5.76, "least_direct_gap_slope_with_log_volume_eV": 3.16, "hydrostatic_bulk_modulus_GPa": 88.0}, "structure": {"cell": {"a": 4.076, "b": 5.677, "c": 13.172, "alpha": 95.17, "beta": 97.86, "gamma": 90.86}, "sites": [["Sr", "1a", 0, 0, 0], ["Sr", "1a", 0.1243, 0.5547, 0.2395], ["Sr", "1a", 0.2795, 0.0986, 0.5545], ["Sr", "1a", 0.8259, 0.6455, 0.7341], ["Nb", "1a", 0.5157, 0.4925, 0.0152], ["Nb", "1a", 0.6071, 0.0441, 0.2371], ["Nb", "1a", 0.7543, 0.5875, 0.4594], ["P", "1a", 0.2827, 0.1393, 0.7929], ["O", "1a", 0.0474, 0.4723, 0.027], ["O", "1a", 0.1327, 0.0244, 0.2225], ["O", "1a", 0.2208, 0.5827, 0.4385], ["O", "1a", 0.3169, 0.3544, 0.7313], ["O", "1a", 0.3655, 0.9166, 0.7264], ["O", "1a", 0.4671, 0.1961, 0.9069], ["O", "1a", 0.5308, 0.6981, 0.9185], ["O", "1a", 0.5932, 0.2045, 0.1085], ["O", "1a", 0.5918, 0.7195, 0.1338], ["O", "1a", 0.6673, 0.3316, 0.32], ["O", "1a", 0.6811, 0.8179, 0.3364], ["O", "1a", 0.7689, 0.3537, 0.5476], ["O", "1a", 0.7776, 0.8384, 0.5575], ["O", "1a", 0.9336, 0.0892, 0.8139]], "relaxed_in": "r²SCAN", "starting_structure": "a calculated one from the Alexandria database"}, "ground_state": {"method": "r²SCAN", "program": "dft", "energy_above_hull_meV_per_atom": 63, "band_gap_eV": 2.51, "magnetic_order": "none"}, "notes_on_the_results": {"notes": ["With 2% less and more volume (steps of 0.02 in ln V), and the shape and atoms relaxed, the pressure changes by +1.85 and −1.68 GPa, which is a bulk modulus of 88.0 GPa. Each 1% of volume changes a by 0.30%, b by 0.30% and c by 0.36%, and the angles too.", "The r²SCAN gap changes by −112 meV when squeezed and by +119 meV when stretched, so dE/d ln V is 5.76 eV and dE/dP is −65.4 meV per GPa.", "The least direct gap changes by −64 meV when squeezed and by +62 meV when stretched, so its dE/d ln V is 3.16 eV and its dE/dP is −35.8 meV per GPa.", "Its elastic constants didn't settle whether the structure is mechanically stable, and these results are for it with its symmetry kept."]}, "run_times": {"this_property": ["r²SCAN relaxation in a fixed cell, 9 runs (22 atoms, 140 k-points): from 54 s (8 steps) to 2.1 min (4 steps) on 16 vCPUs, summing to 11 min.", "r²SCAN single point with band energies, 3 runs (22 atoms, bands at 67 k-points): from 11 s to 20 s (both of those: 36 k-points) on 16 vCPUs, summing to 42 s.", "Together these used 3.2 vCPU-hours."]}}